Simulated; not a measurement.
{"formula": "NaUI4Br2", "space_group": "C2", "property": "band gap", "method": {"name": "HSE06, without phonons or spin–orbit coupling", "program": "dft", "known_error": "We have no test on such magnets, and in our tests on four magnetic dioxides of actinides HSE06 missed the measured gap by 0.3 eV on average."}, "notes": ["Whether the gap is direct is judged in the zone of the magnetic cell, which is twice as large as the crystal's primitive cell and folds its bands.", "Spin–orbit coupling, which is left out, splits a partly filled f shell, and may change this gap markedly.", "The remaining notes are on the crystal's structure and ground state.", "The ground state's moments on uranium are the spins alone, without the orbital moments that spin–orbit coupling brings. The real moments on uranium, and their order, may be quite different, or they may vanish.", "r²SCAN+U can choose the wrong magnetic order, or give one to a crystal that really has none."], "structure": {"cell": {"a": 7.607, "b": 12.643, "c": 7.529, "beta": 111.85}, "sites": [["Na", "2a", 0, 0, 0], ["U", "2b", 0, 0.1951, 0.5], ["I", "4c", 0.2371, 0.1919, 0.2695], ["I", "4c", 0.2462, 0.0294, 0.7443], ["Br", "4c", 0.2245, 0.3444, 0.7293]], "relaxed_in": "r²SCAN+U (U = 1 eV on uranium)", "starting_structure": "a calculated one, made by putting other elements into a structure from the Materials Project or the Crystallography Open Database and relaxing it with the learned potential PET-OMat"}, "values": {"band_gap_eV": 1.96, "gap_type": "indirect, but nearly direct", "least_direct_gap_eV": 1.99, "band_gap_with_spin_orbit_eV": null, "sizes_of_the_largest_moments_within_atomic_spheres_μB": {"U": 1.28}}, "ground_state": {"method": "r²SCAN+U", "program": "dft", "energy_above_hull_meV_per_atom": 46, "band_gap_eV": 1.18, "band_gap_with_spin_orbit_eV": 1.06, "magnetic_order": "antiferromagnetic"}, "notes_on_the_results": {"notes": ["HSE06 with spin–orbit coupling isn't set up here for magnets. The change that the coupling makes in r²SCAN+U would leave a gap of 1.84 eV, but what it does to this partly filled shell there needn't hold in HSE06."]}, "run_times": {"this_property": ["HSE06 single point with band energies, 2 runs (16 atoms, 12 k-points, bands at 7 k-points, spin-polarised): 11 to 13 min each on 32 vCPUs (Intel Xeon).", "PBEsol+U single point, 3 runs (16 atoms, 4 k-points, spin-polarised): 13 s to 2.9 min each on 4 vCPUs (Intel Xeon), summing to 3.6 min.", "PBEsol+U search for the lowest filling of the orbitals (16 atoms, 4 k-points, spin-polarised, light settings): 4.7 min on 4 vCPUs (Intel Xeon).", "Together these used 13 vCPU-hours."]}}